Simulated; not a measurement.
{"formula": "LaSc2Ir9", "space_group": "R-3m", "property": "Mössbauer parameters", "of": {"nucleus": "193Ir"}, "method": {"name": "r²SCAN", "program": "dft", "known_error": "These runs use's own PAW data, which differ from the ground state's."}, "notes": ["Spin–orbit coupling is left out, which can move the gradients at and beside Ir. In our tests it moved some heavy elements' by next to nothing, and Bi's in Bi₂Se₃ by over half."], "values": {"sites": {"Ir1": {"isomer_shift_mm_per_s": 1.04, "quadrupole_splitting_mm_per_s": -3.21, "Vzz_1e21_V_per_m2": -20.8, "asymmetry": 0, "Vzz_axis": "along c"}, "Ir2": {"isomer_shift_mm_per_s": 0.45, "quadrupole_splitting_mm_per_s": -2.29, "Vzz_1e21_V_per_m2": -14.8, "asymmetry": 0, "Vzz_axis": "along c"}, "Ir3": {"isomer_shift_mm_per_s": 1.1, "quadrupole_splitting_mm_per_s": -2.78, "Vzz_1e21_V_per_m2": -17.4, "asymmetry": 0.45, "Vzz_axis": "at 35° to its shortest bond (to Ir)"}}, "mean_isomer_shift_mm_per_s": 0.95}, "structure": {"cell": {"a": 5.262, "c": 25.744}, "sites": [["La", "3a", 0, 0, 0], ["Sc", "6c", 0, 0, 0.1401], ["Ir", "3b", 0, 0, 0.5], ["Ir", "6c", 0, 0, 0.3343], ["Ir", "18h", 0.1648, 0.8352, 0.2485]], "relaxed_in": "r²SCAN", "starting_structure": "a calculated one from the Alexandria database"}, "ground_state": {"method": "r²SCAN", "program": "dft", "energy_above_hull_meV_per_atom": 66, "magnetic_order": "none"}, "notes_on_the_results": {"notes": ["The parameters are for atoms at rest. Velocities are for the γ ray of 73 keV. The splitting has the sign of eQVzz, for the ground level's tabulated quadrupole moment Q of +751 mb (Stone, IAEA, INDC(NDS)-0833, 2021). A site's number counts its element's sites in the structure's order.", "By Löwdin's projections in the DFT code, Ir1's d orbitals hold 7.94 electrons, and dxy + dx²−y² − (dxz + dyz)/2 − dz² is +0.21, with z along the axis of Vzz; Ir2's d orbitals hold 7.96 electrons, and dxy + dx²−y² − (dxz + dyz)/2 − dz² is +0.33, with z along the axis of Vzz; Ir3's d orbitals hold 7.94 electrons, and dxy + dx²−y² − (dxz + dyz)/2 − dz² is +0.22, with z along the axis of Vzz. These counts move charge from anions to cations, so they compare only between sites with like neighbours, and to about 0.03 electron. A positive imbalance makes Vzz more positive, but uneven p orbitals, which aren't counted, often outweigh it.", "The isomer shift is against Ir metal, from the density at the nucleus by a straight line that is fitted to the measured shifts of 7 sites. So few sites make the known error itself unsure, and five of them are complex ions, which we calculated in salts of our own choice."]}, "run_times": {"this_property": ["r²SCAN single point with electric field gradients (12 atoms, 864 k-points): 86 s on 4 vCPUs (Intel Xeon).", "r²SCAN single point with electric field gradients on a coarser k-mesh as a check (12 atoms, 500 k-points): 51 s on 4 vCPUs (Intel Xeon).", "r²SCAN single point (12 atoms, 500 k-points): 47 s on 4 vCPUs (Intel Xeon).", "Together these used 12 vCPU-minutes."]}}